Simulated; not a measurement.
{"formula": "Fr2TlInF6", "space_group": "Fm-3m", "property": "band gap", "method": {"name": "HSE06, without phonons or spin–orbit coupling, but for the values that name the coupling", "program": "dft"}, "notes": ["The change that spin–orbit coupling makes to the gap is from HSE06 made self-consistent with it.", "In our tests on five halides of Tl or Pb, HSE06's gap with the coupling was 0.4 to 1.0 eV narrower than the measured one.", "The remaining notes are on the crystal's structure and ground state.", "Nearly all the compounds of Fr from which the hull is built are copies of like elements' compounds, so a missing competing phase is likelier than usual."], "structure": {"cell": {"a": 9.521}, "sites": [["Fr", "8c", 0.25, 0.25, 0.25], ["Tl", "4a", 0, 0, 0], ["In", "4b", 0.5, 0.5, 0.5], ["F", "24e", 0.2811, 0, 0]], "relaxed_in": "r²SCAN", "starting_structure": "a guess, made by putting other elements into another crystal's structure, with its cell estimated from like compounds, by learned potentials and a fit to DFT's volumes"}, "values": {"band_gap_eV": 5.41, "gap_type": "indirect", "valence_top_at": "X", "conduction_bottom_at": "L", "least_direct_gap_eV": 5.93, "least_direct_gap_at": "L", "band_gap_with_spin_orbit_eV": 5.28, "least_direct_gap_with_spin_orbit_eV": 5.79}, "ground_state": {"method": "r²SCAN", "program": "dft", "energy_above_hull_meV_per_atom": 0, "band_gap_eV": 4.69, "band_gap_with_spin_orbit_eV": 4.56, "magnetic_order": "none"}, "notes_on_the_results": {"on_the_method": {"known_error": "In our tests on ten ionic halides to which it gave 4 to 6 eV, HSE06 was 1.1 to 2.6 eV narrower than the measured band gap."}}, "run_times": {"this_property": ["HSE06 single point with band energies, 3 runs (10 atoms): from 9 s (16 k-points, bands at 1 k-point) to 19 s (3×3×3 k-mesh, bands at 1 k-point) on 16 vCPUs (Intel Xeon), summing to 44 s.", "HSE06+SOC single point with band energies (10 atoms, 16 k-points, bands at 1 k-point): 2.8 min on 32 vCPUs (Intel Xeon).", "Together these used 1.7 vCPU-hours."]}}